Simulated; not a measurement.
{"material": "Cmcm ZrSi(111) on C2/m CuAl(11-2)", "family": "joints between two conductors", "design": {"substrate": "CuAl", "film": "ZrSi", "fit": 1}, "method": "One abrupt interface between two stoichiometric slabs in vacuum, at 0 K, with the film strained to the substrate. Indices are on the axes of each space group's standard setting. Each crystal was relaxed beforehand in r²SCAN+rVV10 in VASP. The learned potential PET-MAD ranked its faces and endings, and with D3 chose the arrangement, and but for magnetic metals and some other magnets set the film's thinning and inner displacements and each slab's far face, which DFT holds as they are. r²SCAN+rVV10 in our DFT code (PAW, 480 eV, dipole correction) relaxed up to 6 Å on each side of the interface, and the same atoms of each slab alone, for up to three pairs of endings. The values are those of the pair with the highest work of separation less the cost of its two cuts, which is the potential's less what the bare slabs gain in DFT.", "check_against_measurements": {"summary": "The works were compared with published values for 30 pairs. The 6 pairs of solid elements, whose values rest on estimated surface energies, were 0.27 J/m² off (root mean square), but the 24 of a metal on a carbide, nitride or boride, mostly measured as liquid drops and then raised by 28% (the median by which the solid metals' calculated surface energies exceed their liquids' measured surface tensions), were 1.3 J/m² too high on average, and their differences hardly beat predicting none (1.15 against 1.26 J/m²). The work functions of 41 faces, nearly all of elements, were 0.31 eV off, and 0.11 eV too low on average. Works between other compounds, and the distance, are unchecked. About a fifth of the library was added after this comparison: most of its magnets, ordered alloys and semimetals, every crystal of over 24 atoms, and those with Pr, Nd or a noble gas.", "properties": {"work of separation": {"bar": "missed, with an error in a change of 1.18 J/m², against a bar of 0.45 and 1.44 for predicting no change", "least_change_taken_as_resolved": "1.45 J/m²"}, "contact potential": {"bar": "missed, with an error in a change of 0.41 eV, against a bar of 0.30 and 0.82 for predicting no change", "least_change_taken_as_resolved": "0.45 eV"}}}, "warnings": ["Nothing tests how far the two crystals would react in time, or whether this interface could be grown. Other faces, endings or oxygen contents can give very different values."], "substrate": {"formula": "CuAl", "space_group": "C2/m", "lattice_lengths_A": [11.932, 4.062, 6.834], "face": "(11-2)", "cells_in_the_ending": 1, "outer_planes_before_relaxing": "CuAl, CuAl₂ at 0.6 Å, CuAl at 0.9 Å, CuAl at 1.4 Å", "on_the_relaxed_bare_face": "each element's outermost atom lies at a depth of 0.0 Å for Cu and 0.3 Å for Al", "bare_work_function_eV": 4.41}, "film": {"formula": "ZrSi", "space_group": "Cmcm", "lattice_lengths_A": [3.763, 9.933, 3.751], "face": "(111)", "cells_in_the_ending": 1, "outer_planes_before_relaxing": "ZrSi, ZrSi at 0.8 Å, ZrSi at 2.7 Å", "on_the_relaxed_bare_face": "each element's outermost atom lies at a depth of 0.0 Å for Si and 0.4 Å for Zr", "note": "The lattice lengths are the unstrained crystal's, and the bare levels the strained film's.", "bare_work_function_eV": 4.15}, "fit": "2 cells of ZrSi(111) on 1 of CuAl(11-2), with [11-2] along [1-10], in 53.8 Å² and 90 atoms; the film is strained by +1.6% and −3.1% in the plane and +0.6% along its normal", "values": {"work_of_separation_J_per_m2": 2.6, "shortest_distance_across_A": 2.32, "contact_potential_eV": -0.25}, "standard_errors": {"work_of_separation_J_per_m2": 0.03, "contact_potential_eV": 0.01, "shortest_distance_across_A": 0.03}, "definitions": {"work_of_separation_J_per_m2": "The energy to part the interface into two relaxed slabs, with the film still strained.", "shortest_distance_across_A": "The shortest distance between an atom of the substrate and one of the film.", "contact_potential_eV": "The film's work function less the substrate's, on the bare faces that join.", "standard_errors": "Rough allowances for tied endings, a field in a slab, charge in r²SCAN's bands or a semimetal's gap on the k-mesh. They aren't statistical, and leave out the method's own error."}, "search": ["the learned potential PET-MAD, with D3's dispersion, relaxed 48 placings of 3 pairs of endings, and has a work of separation of 2.93 J/m² for this one", "CuAl ends, before relaxing and in one cell of its face, in CuAl, CuAl₂ at 0.6 Å, CuAl at 0.9 Å, CuAl at 1.4 Å", "ZrSi ends, before relaxing and in one cell of its face, in ZrSi, ZrSi at 0.8 Å, ZrSi at 2.7 Å"], "other_endings": ["in the same DFT with CuAl ending in Cu, CuAl at 0.6 Å, CuAl₂ at 1.1 Å, CuAl at 1.5 Å, which ranks 0.05 J/m² behind: contact potential −0.24 eV and work of separation 2.55 J/m², with a bare work function of 4.40 eV for CuAl and Si–Cu nearest across (its joined cell's furthest atom, of Al, moved 0.30 Å)", "in the same DFT with CuAl ending in Cu, Cu at 0.6 Å, CuAl at 1.1 Å, CuAl₂ at 1.7 Å, which ranks 0.17 J/m² behind: contact potential −0.10 eV and work of separation 2.58 J/m², with a bare work function of 4.25 eV for CuAl and Si–Cu nearest across (its joined cell's furthest atom, of Cu, moved 0.59 Å)", "another pair of endings ties with the first, in this ranking or in the potential's alone, so its values could have come first"], "bonding": "shortest distance across 2.32 Å (Si–Cu, the film's atom first); contacts within 1.17 times their covalent radii and 0.7 Å of both atoms' shortest: Si–Cu 7.4 per nm² at 2.32–2.80 Å, Si–Al 3.7 per nm² at 2.57–2.60 Å, Zr–Cu 5.6 per nm² at 2.78–3.25 Å, Zr–Al 13.0 per nm² at 2.81–3.32 Å", "structure": {"cell_A": [[6.302, 0.0, 0.0], [0.01, 8.536, 0.0], [0.0, 0.0, 38.4]], "symbols": "Cu Cu Al Al Cu Al Cu Al Al Cu Cu Cu Al Al Cu Al Cu Al Al Cu Cu Cu Al Al Cu Al Cu Al Al Cu Cu Cu Al Al Cu Al Cu Al Al Cu Cu Cu Al Al Cu Al Cu Al Al Cu Si Zr Zr Si Si Zr Zr Si Si Zr Zr Si Si Zr Zr Si Si Zr Zr Si Si Zr Zr Si Si Zr Zr Si Si Zr Zr Si Si Zr Zr Si Si Zr Zr Si", "substrate_atoms": 50, "positions_from_the_learned_potential_A": [[6.16, 2.55, 7.07], [1.83, 1.19, 7.46], [1.25, 7.32, 7.76], [1.92, 3.66, 7.61], [3.18, 5.83, 7.9], [3.72, 8.31, 7.82], [3.99, 2.22, 8.17], [5.21, 4.44, 8.18], [6.1, 0.8, 8.73], [5.33, 6.84, 8.75], [1.03, 5.38, 9.24], [3.11, 4.06, 9.82], [2.36, 1.54, 9.91], [3.08, 6.56, 10.24], [4.45, 0.14, 10.38], [4.91, 2.66, 10.48], [5.3, 5.14, 10.7], [0.38, 7.27, 10.79], [1.14, 3.75, 11.19], [0.33, 1.23, 11.26], [2.39, 8.36, 11.8], [4.42, 6.97, 12.33], [3.64, 4.46, 12.35], [4.41, 0.92, 12.74], [5.76, 3.05, 12.87], [6.2, 5.56, 13.03], [0.32, 8.07, 13.19], [1.67, 1.66, 13.32], [2.45, 6.67, 13.68], [1.66, 4.14, 13.73], [3.69, 2.74, 14.27], [5.73, 1.34, 14.85], [4.96, 7.41, 14.84], [5.72, 3.81, 15.25], [0.82, 5.97, 15.36], [1.19, 8.45, 15.59], [1.56, 2.43, 15.71], [2.99, 4.56, 15.81], [3.69, 1.07, 16.18], [2.99, 7.06, 16.2], [5.06, 5.7, 16.62], [0.75, 4.27, 17.33], [6.28, 1.52, 17.5], [0.76, 6.68, 17.92], [2.1, 0.16, 18.02], [2.39, 2.78, 17.96], [2.96, 5.51, 18.17], [4.47, 7.6, 18.08], [4.82, 3.83, 18.14], [4.25, 1.45, 18.76], [3.03, 3.76, 31.33], [5.02, 5.51, 30.95], [1.84, 6.32, 30.45], [3.93, 8.07, 30.54], [4.04, 6.37, 28.63], [2.95, 3.83, 28.49], [2.92, 0.41, 27.95], [1.83, 6.44, 27.76], [5.13, 0.42, 26.08], [4.05, 6.44, 25.91], [0.87, 7.28, 25.37], [2.92, 0.49, 25.19], [3.08, 7.29, 23.48], [5.15, 0.49, 23.37], [5.1, 5.63, 22.76], [0.87, 7.36, 22.61], [4.15, 1.36, 21.08], [3.03, 7.4, 20.69], [3.03, 3.93, 20.42], [5.01, 5.71, 19.96], [6.18, 8.03, 31.33], [1.86, 1.24, 30.95], [4.99, 2.05, 30.45], [0.77, 3.8, 30.54], [0.88, 2.1, 28.63], [6.11, 8.1, 28.49], [6.08, 4.67, 27.95], [4.97, 2.17, 27.76], [1.98, 4.69, 26.08], [0.9, 2.17, 25.91], [4.01, 3.01, 25.37], [6.08, 4.76, 25.19], [6.24, 3.03, 23.47], [1.98, 4.79, 23.34], [1.95, 1.36, 22.8], [4.03, 3.11, 22.7], [0.96, 5.67, 20.83], [6.19, 3.13, 20.66], [6.19, 8.25, 20.24], [1.94, 1.43, 20.05]], "relaxed_positions_A": [[6.16, 2.55, 7.07], [1.83, 1.19, 7.46], [1.25, 7.32, 7.76], [1.92, 3.66, 7.61], [3.18, 5.83, 7.9], [3.72, 8.31, 7.82], [3.99, 2.22, 8.17], [5.21, 4.44, 8.18], [6.1, 0.8, 8.73], [5.33, 6.84, 8.75], [1.03, 5.38, 9.24], [3.11, 4.06, 9.82], [2.36, 1.54, 9.91], [3.08, 6.56, 10.24], [4.45, 0.14, 10.38], [4.91, 2.66, 10.48], [5.3, 5.14, 10.7], [0.38, 7.27, 10.79], [1.14, 3.75, 11.19], [0.33, 1.23, 11.26], [2.39, 8.36, 11.8], [4.42, 6.97, 12.33], [3.64, 4.46, 12.35], [4.41, 0.92, 12.74], [5.76, 3.05, 12.87], [6.2, 5.56, 13.03], [0.32, 8.07, 13.19], [1.67, 1.66, 13.32], [2.45, 6.67, 13.72], [1.67, 4.14, 13.73], [3.69, 2.73, 14.29], [5.71, 1.32, 14.9], [4.95, 7.39, 14.87], [5.71, 3.8, 15.24], [0.8, 5.96, 15.39], [1.18, 8.45, 15.64], [1.57, 2.43, 15.71], [2.99, 4.56, 15.82], [3.69, 1.04, 16.25], [2.98, 7.04, 16.26], [5.04, 5.68, 16.66], [0.73, 4.24, 17.31], [6.28, 1.53, 17.56], [0.74, 6.6, 18.02], [2.08, 0.11, 18.12], [2.41, 2.8, 18.01], [2.94, 5.44, 18.2], [4.44, 7.52, 18.19], [4.87, 3.84, 18.28], [4.23, 1.43, 18.83], [3.03, 3.8, 31.44], [5.02, 5.55, 31.07], [1.84, 6.35, 30.56], [3.93, 8.1, 30.65], [4.04, 6.4, 28.75], [2.95, 3.86, 28.61], [2.92, 0.44, 28.07], [1.83, 6.47, 27.87], [5.13, 0.46, 26.2], [4.05, 6.47, 26.02], [0.87, 7.31, 25.48], [2.92, 0.52, 25.31], [3.06, 7.3, 23.59], [5.14, 0.5, 23.47], [5.07, 5.62, 22.89], [0.84, 7.35, 22.72], [4.11, 1.33, 21.15], [2.99, 7.36, 20.82], [2.98, 3.92, 20.53], [4.97, 5.68, 20.11], [6.18, 8.07, 31.44], [1.86, 1.28, 31.07], [4.99, 2.08, 30.56], [0.77, 3.83, 30.65], [0.88, 2.13, 28.75], [6.11, 8.13, 28.61], [6.08, 4.71, 28.07], [4.97, 2.2, 27.87], [1.99, 4.72, 26.2], [0.9, 2.2, 26.02], [4.01, 3.04, 25.48], [6.08, 4.79, 25.31], [6.23, 3.04, 23.6], [1.96, 4.79, 23.44], [1.92, 1.34, 22.89], [4.0, 3.09, 22.8], [0.92, 5.65, 20.92], [6.15, 3.1, 20.8], [6.16, 8.22, 20.33], [1.9, 1.41, 20.11]], "largest_force_eV_per_A": 0.026}, "run_times": ["structure search with the learned potential PET-MAD and D3 (90 atoms): 283 s on 16 vCPUs (AMD EPYC).", "r²SCAN+rVV10 relaxation of a slab in our DFT code, 7 runs (40 to 90 atoms): 37 to 216 s each on 16 vCPUs (AMD EPYC, Intel Xeon).", "r²SCAN+rVV10 single point of a slab in our DFT code, 7 runs (40 to 90 atoms): 22 to 179 s each on 16 vCPUs (AMD EPYC)."]}